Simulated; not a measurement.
{"formula": "NiZr2Se4", "space_group": "C2/m", "property": "electric field gradients and quadrupole couplings", "method": {"name": "r²SCAN", "program": "our DFT code", "known_error": "In our tests on 74 crystals, none a known magnet or with a U, 83 quadrupole couplings lay typically 10% from the measured ones, but small ones can be far off, and in four salts with nearly degenerate d orbitals Fe's Mössbauer splittings were mostly 1.6 to 3 times too large."}, "notes": ["The gradients are for atoms at rest. Vzz is the tensor's principal value of largest size. A coupling is the size of eQVzz/h, for the isotope's tabulated quadrupole moment Q (Stone, IAEA, INDC(NDS)-0833, 2021). A site's number counts its element's sites in the structure's order.", "The gradient at Ni is less sure than the known error says. In our repeats of gradients over 0.3 × 10²¹ V/m² that passed our other checks, our DFT code's and VASP's sizes differed by over a quarter at 17 of 48 sites of Ni and 12 of 44 of Ir, against 4% of all others.", "The gradients are those of the magnetic state, whose order, uneven filling of the orbitals or slight distortion can give a site a gradient or an asymmetry that the structure's symmetry forbids. Where it makes a site's atoms differ, the largest is given. An NQR line leaves out the hyperfine field of that order, which would split it.", "The remaining notes are on the crystal's structure and ground state.", "Without a U, r²SCAN can turn an insulating sulfide or selenide with moments into a metal, as r²SCAN did GaV₄S₈ in our tests, though most such metals had no gap in HSE06 either.", "r²SCAN can give a metal moments that are too large, or that the real one lacks, and can choose the wrong order."], "caution": "Some of these results are doubtful; see the notes after them.", "structure": {"cell": {"a": 13.798, "b": 3.725, "c": 6.448, "beta": 117.74}, "sites": [["Ni", "2a", 0, 0, 0], ["Zr", "4i", 0.2545, 0, 0.2494], ["Se", "4i", 0.1144, 0, 0.7871], ["Se", "4i", 0.3838, 0, 0.7197]], "relaxed_in": "r²SCAN", "starting_structure": "a calculated one from the Materials Project"}, "values": {"sites": {"Ni": {"Vzz_1e21_V_per_m2": 2.47, "asymmetry": 0.99, "isotope": "61Ni", "quadrupole_coupling_size_MHz": 9.67, "highest_NQR_line_MHz": 5.56}, "Zr": {"Vzz_1e21_V_per_m2": -3.09, "asymmetry": 0.27, "isotope": "91Zr", "quadrupole_coupling_size_MHz": 13.2, "highest_NQR_line_MHz": 3.9}, "Se1": {"Vzz_1e21_V_per_m2": 8.07, "asymmetry": 0.33}, "Se2": {"Vzz_1e21_V_per_m2": -8.71, "asymmetry": 0.1}}}, "ground_state": {"method": "r²SCAN", "program": "our DFT code", "energy_above_hull_meV_per_atom": 99, "magnetic_order": "antiferromagnetic"}, "notes_on_the_results": {"notes": ["By Löwdin's projections, Ni's d orbitals hold 8.83 electrons, and dxy + dx²−y² − (dxz + dyz)/2 − dz² is +0.07, with z along the axis of Vzz. These counts move charge from anions to cations, so they compare only between sites with like neighbours, and to about 0.03 electron. A positive imbalance makes Vzz more positive, but uneven p orbitals, which aren't counted, often outweigh it.", "At Zr, Se1 and Se2, a coarser mesh of k-points may change the gradient by up to a quarter, or by 0.04 × 10²¹ V/m² where it is small.", "Where the asymmetry is near 1, Vzz's sign and axis say little.", "The remaining notes are on the crystal's structure and ground state.", "Another structure of this formula, one built by analogy with a form of NiZr₂S₄, in space group Cm, lies 72 meV per atom below the crystal."]}, "run_times": {"this_property": ["Our DFT code, r²SCAN single point with electric field gradients, 2 runs (14 atoms, spin-polarised): 1.8 min (400 k-points) and 2.8 min (735 k-points) on 16 vCPUs (Intel Xeon).", "Our DFT code, r²SCAN single point (14 atoms, 384 k-points, spin-polarised): 2.2 min on 16 vCPUs (Intel Xeon).", "Together these used 1.8 vCPU-hours."]}}